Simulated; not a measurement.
{"formula": "BaSnO3", "space_group": "Pm-3m", "property": "relaxed structure and ground state", "method": {"name": "r²SCAN+rVV10", "program": "dft", "spin_orbit_shift_from": {"band gap": "r²SCAN+rVV10+SOC", "formation energy": "r²SCAN+rVV10+SOC"}, "in_general": "The crystal is relaxed with density functional theory in a plane-wave PAW code, using r²SCAN+rVV10, with spin. That is r²SCAN, a meta-GGA functional, with the nonlocal rVV10 term for dispersion forces. DFT starts from a learned potential's guess (PET-MAD or PET-OMat) where that lies near the starting structure, and from the starting structure too where the guess goes far. A few collinear magnetic orders are tried wherever a moment survives, and the relaxation keeps the starting symmetry unless such an order lowers it. All this is at 0 K, for perfectly ordered crystals, without zero-point energy, spin–orbit coupling or a Hubbard U."}, "structure": {"cell": {"a": 4.118}, "sites": [["Ba", "1a", 0, 0, 0], ["Sn", "1b", 0.5, 0.5, 0.5], ["O", "3c", 0, 0.5, 0.5]], "relaxed_in": "r²SCAN+rVV10", "starting_structure": "a measured one from the Crystallography Open Database", "before_relaxation": {"space_group": "Pm-3m", "cell": {"a": 4.108}, "sites": [["Ba", "1a", 0, 0, 0], ["Sn", "1b", 0.5, 0.5, 0.5], ["O", "3c", 0, 0.5, 0.5]]}}, "values": {"volume_Å3_per_atom": 13.97, "density_g_per_cm3": 7.23, "formation_energy_eV_per_atom": -2.559, "cohesive_energy_eV_per_atom": 5.41, "band_gap_eV": 1.68, "least_direct_gap_eV": 2.15, "formation_energy_with_spin_orbit_eV_per_atom": -2.554, "band_gap_with_spin_orbit_eV": 1.68, "magnetic_order": "none"}, "measured": ["Measured at an unlisted temperature: a = 4.108 Å (Megaw, Proceedings of the Physical Society, London 58, 133, 1946; COD 1538370). Cells that old were often given in kX units, and so may be 0.2% too short. The relaxed volume is 0.7% larger."], "notes_on_the_results": {"notes": ["Relaxed BaSnO₃: space group Pm-3m, 5 atoms in the primitive cell, 13.97 Å³ per atom, 7.23 g/cm³", "Neighbours: Ba has 12 O at 2.91 Å [BaO₁₂ cuboctahedron]. Sn has 6 O at 2.06 Å [SnO₆ octahedron]. O has 2 Sn at 2.06 Å (180° apart) and 4 Ba at 2.91 Å. The shortest Ba–Sn distance is 3.57 Å.", "Formation energy: −2.559 eV per atom, from bcc Ba (space group Im-3m), grey Sn (space group Fd-3m) and O₂ molecules.", "Magnetism: no moments survive from a start with parallel spins.", "Band gap (r²SCAN+rVV10): 1.68 eV, indirect, from R to Γ. The least direct gap is 2.15 eV, at Γ.", "Band gap in r²SCAN+rVV10, with spin–orbit coupling: 1.68 eV, against 1.68 eV without it. With it the least direct gap is 2.10 eV.", "In r²SCAN+rVV10 the coupling raises the formation energy by 0.005 eV per atom, to −2.554."]}, "run_times": {"this_calculation": ["r²SCAN+rVV10 single point, 3 runs (5 atoms): from 4 s (5×5×5 k-mesh) to 17 s (9×9×9 k-mesh) on 4 vCPUs (Intel Xeon), summing to 33 s.", "r²SCAN+rVV10 relaxation (5 atoms, 128 k-points, 4 steps): 29 s on 4 vCPUs (Intel Xeon).", "r²SCAN+rVV10 single point with band energies, 2 runs (5 atoms, 128 k-points): 5 s (bands at 49 k-points) and 7 s (bands at 4 k-points) on 4 vCPUs (Intel Xeon).", "r²SCAN+rVV10+SOC single point with band energies (5 atoms, 5×5×5 k-mesh, bands at 8 k-points): 13 s on 4 vCPUs (Intel Xeon).", "Together these used 5.8 vCPU-minutes."]}}